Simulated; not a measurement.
{"fragment": "Ni", "formula": "Ni", "covered_by": "Al(CH3)*, 7 in the cell, or 7.5 a nm²", "face": "NiAl(110)", "about": "Part of a network of reactions for the thermal atomic layer deposition of NiAl on itself. The slab was cut from the crystal at rev-vdW-DF2's lattice (a = 2.881 Å), and is 6.2 Å thick, with its lowest 50% of atoms held and Al and Ni outermost. In rev-vdW-DF2 it had the lowest surface energy of 8 endings of 5 low-index faces that aren't polar, each in its smallest cell, at chemical potentials midway between those of the film's equilibria with its two neighbouring solids. In rev-vdW-DF2's tests of this slab with Cl, CO and an adatom, a finer k-mesh than the energies' moved an energy of adsorption by up to 0.02 eV (1.2%), a wider cell (where the site was the same) by 0.01 eV (1.1%), and more held layers by 0.04 eV (2.9%), where the percentages are of those energies' mean size.", "method": "Plane-wave PAW DFT in our DFT code. rev-vdW-DF2 made the structures and vibrations, from starts that learned potentials proposed, and r²SCAN+rVV10, optB88-vdW and RPBE are single points on those structures. optB88-vdW is close kin to rev-vdW-DF2, so their agreement shows little. RPBE has no dispersion, so it binds large fragments too weakly, to the slab and to each other. A star marks what is adsorbed. Energies are electronic, with no zero-point energy unless they say so. PET-MAD ran with D3 dispersion. The slab is Al32Ni32, with its lowest 32 atoms held, in a cell of 0.94 nm² by 25 Å, with a dipole correction. Its k-mesh is 2×2 shifted for structures and 3×3 for energies, which are extrapolated from a Gaussian smearing of 0.2 eV. Each energy had a search for lower electronic states. rev-vdW-DF2's also tested for a magnet, and the other methods have spin only where it found one. In a bond or a structure the slab's atoms are marked (s) and the layer's (l), and z is from the slab's highest atom under the layer alone. Atoms count as bonded within 1.22 times the sum of their covalent radii plus 0.1 Å, and hollows of different stacking aren't told apart. Wavenumbers are with the slab held still, so by the reduced mass the stretch of a bond to one of its atoms is too low, by up to about half where that atom is much the lighter. The layer is held still too, so the stretch of a heavy atom's bond to one of its light atoms can be several times too low. The layer's copies are spectators, and whatever the equation names is added to them. Every structure has that same count, which stay whole on the slab but are arranged anew, and its energy is taken against the layer alone, as its own search arranged it, which needn't be the lowest way. What is added can squeeze the spectators into the rest of a small cell, which can cost more than on a wide face at this coverage. Only a metal atom that is added, bare or in a complex, may bond to spectators, and not if one of its ligands is their like. Any other bond to one counts as another species, and so as another step. Whether such a layer would form, or last at a process's temperature, isn't tested here.", "the_layer_alone_in_rev-vdW-DF2": {"copies_by_their_bonds": {"Al to 2 Al and 2 Ni": 7}, "contacts_of_bonding_length_between_copies": {"Al–Al": 6}}, "known_errors": ["Against 9 binding energies of H, O and small molecules on Ru, Rh and Ir, derived from measurements, the mean absolute error was 0.33 eV (29% of the mean size) in rev-vdW-DF2, 0.49 (43%) in r²SCAN+rVV10, 0.33 (29%) in optB88-vdW and 0.29 (25%) in RPBE. In rev-vdW-DF2, all of them were too strong. RPBE's error is mostly that of NH₃ and two alkanes, which it binds too weakly or not at all. In rev-vdW-DF2, 7 differences between them of over 0.2 eV (0.61 on average) were 25% off, and 100% had the right sign. So rev-vdW-DF2 missed our pass mark (0.2 eV and 25%, with differences under 50% off and 85% right in sign). Trends between faces are barely tested. No measured case had a halogen, a precursor or a large ligand, or was on Mo or a compound.", "That check is of clean faces. Among spectators only two values were checked, water's binding among O on Ru and CO's barrier to burning among O on Rh (with 0.44 of a layer, against the measured 0.5), and the mean absolute error was 0.18 eV (20% of the mean size) in rev-vdW-DF2, 0.33 (37%) in r²SCAN+rVV10, 0.18 (21%) in optB88-vdW and 0.27 (30%) in RPBE. These are too few for a pass.", "A lower arrangement may exist. A fragment that is no step's reactant has seldom had such a start.", "Of 161 random states and tops on covered faces, a search twice as long from another seed found one lower by over 0.1 eV for 29 (18%), by 1.12 eV at most, and only a higher one for 25. It found one for 1 of the 2 that had none.", "In 14 random cases with no spin in the narrower cells, VASP's r²SCAN+rVV10 gave the saddles' heights over their two ends within 0.008 eV of this program's on average (1.0% of their mean size), and 0.04 eV at worst."], "search": "The learned potential PET-MAD relaxed 72 starts, and then 32 changes to the lowest. Some were set aside, as a spectator rose out of contact with the slab (1 start). Another learned potential relaxed the lowest again. DFT relaxed 3 of the proposed structures.", "reaction": "Ni(solid) → Ni*", "its_energy_eV": {"covered": {"rev-vdW-DF2": -0.46, "r²SCAN+rVV10": -0.39, "optB88-vdW": -0.45, "RPBE": -0.34, "range": "0.12 eV, 29% of their mean size (0.07 eV without RPBE)", "signs": "agree"}, "clean": {"rev-vdW-DF2": 0.96, "r²SCAN+rVV10": 1.2, "optB88-vdW": 0.92, "RPBE": 0.87}}, "rise_from_the_clean_face_eV": {"rev-vdW-DF2": -1.42, "r²SCAN+rVV10": -1.59, "optB88-vdW": -1.37, "RPBE": -1.21, "range": "0.38 eV, 27% of their mean size (0.22 eV without RPBE)", "signs": "agree"}, "in_rev-vdW-DF2": {"bonded": "Ni to 2 Al and 2 Ni; Ni to a spectator's Al (×4)", "bonded_on_the_clean_face": "Ni to 2 Al and 2 Ni", "bonds_to_the_slab_Å": {"Ni1–Al(s)": [2.28, 2.35], "Ni1–Ni(s)": [2.58, 2.66]}, "bader_charge_e": -2.56, "work_function_eV": {"the_layer_alone": 4.16, "with_it": 4.38}, "wavenumbers_cm-1": "200 219 229", "to_the_nearest_spectators_Å": ["Ni1–Al(l) 2.40", "Ni1–Al(l) 2.41", "Ni1–Al(l) 2.41", "Ni1–Al(l) 2.44"], "structure_Å": "Ni1 0.00 0.00 1.52; Al(s) -0.92 -1.16 -0.21; Al(s) 0.94 1.34 -0.16; Ni(s) 1.65 -1.13 -0.11; Ni(s) -1.61 1.34 -0.11; Al(l) -0.47 2.32 1.91; Al(l) 0.45 -2.35 1.80; Al(l) -2.39 0.07 1.86; Al(l) 2.40 0.17 1.87"}, "run_times": ["a search for a fragment's layers with the learned potential PET-MAD (119 atoms): 1,716 s on 16 vCPUs (AMD EPYC).", "anneals by molecular dynamics, and relaxations with a learned potential, and not DFT (99 atoms): 144 s on one shared H100.", "relaxations with a learned potential, and not DFT, 2 runs (99 to 100 atoms): 1 to 2 s each on one shared H100.", "rev-vdW-DF2 relaxation of a slab in our DFT code, 6 runs (99 to 100 atoms): 70 to 392 s each on 16 vCPUs (AMD EPYC, Intel Xeon).", "rev-vdW-DF2 single point on a slab in our DFT code, with a search for lower electronic states, 3 runs (99 to 100 atoms): 36 to 380 s each on 16 vCPUs (AMD EPYC, Intel Xeon).", "a search for a fragment's poses with the learned potential PET-MAD (65 atoms): 42 s on 16 vCPUs (AMD EPYC).", "a search for a fragment's poses among spectators with the learned potential PET-MAD (100 atoms): 364 s on 16 vCPUs (AMD EPYC).", "r²SCAN+rVV10 single point on a slab in our DFT code, with a search for lower electronic states, 2 runs (99 to 100 atoms): 103 to 129 s each on 16 vCPUs (AMD EPYC).", "optB88-vdW single point on a slab in our DFT code, with a search for lower electronic states, 2 runs (99 to 100 atoms): 33 to 88 s each on 16 vCPUs (AMD EPYC, Intel Xeon).", "RPBE single point on a slab in our DFT code, with a search for lower electronic states, 2 runs (99 to 100 atoms): 22 to 57 s each on 16 vCPUs (AMD EPYC, Intel Xeon).", "rev-vdW-DF2 force constants of an adsorbate by finite differences in our DFT code (100 atoms): 67 s on 16 vCPUs (AMD EPYC)."]}